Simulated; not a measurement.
{"formula": "SrAu4Cd2", "space_group": "I4/mmm", "property": "plasma frequency and Fermi velocity", "method": {"name": "r²SCAN", "program": "The DFT code and BoltzTraP2 26.3.1", "known_error": "In our tests on 28 metals, its plasma frequencies missed the measured ones by 13% in the median and were mostly too high, most of all in the magnets Fe and FeSn, at 1.7 and 2.6 times the measured."}, "notes": ["BoltzTraP2 interpolated the bands from 2376 irreducible k-points. The sums over the Fermi surface are at 300 K, without spin–orbit coupling. The plasma frequency is Drude's, unscreened. All electrons are taken to have one mean free path λ, which isn't calculated. Correlations that make electrons heavier are left out."], "values": {"plasma_frequency_eV": 5.18, "rms_fermi_velocity_1e5_m_per_s": 9.09, "resistivity_times_mean_free_path_1e-16_ohm_m2": 18.2, "lowest_plasma_frequency_eV": 4.84, "highest_plasma_frequency_eV": 5.34, "resistivity_times_mean_free_path_along_best_axis_1e-16_ohm_m2": 16.9, "resistivity_times_mean_free_path_along_worst_axis_1e-16_ohm_m2": 21.6}, "structure": {"cell": {"a": 7.252, "c": 5.608}, "sites": [["Sr", "2a", 0, 0, 0], ["Au", "8h", 0.3058, 0.3058, 0], ["Cd", "4d", 0, 0.5, 0.25]], "relaxed_in": "r²SCAN", "starting_structure": "a calculated one from the Materials Cloud three-dimensional crystals database, as copied in the data set Massive Atomic Diversity"}, "ground_state": {"method": "r²SCAN", "program": "dft", "energy_above_hull_meV_per_atom": 0, "magnetic_order": "none"}, "notes_on_the_results": {"notes": ["The plasma frequency is 5.34 eV in the ab plane and 4.84 along c, with a root mean square of 5.18. On their own k-mesh, these sums have 0.26 states per eV and atom at the Fermi level.", "The resistivity times λ is 16.9 × 10⁻¹⁶ Ω m² in the ab plane and 21.6 along c, with a harmonic mean of 18.2."]}, "run_times": {"this_property": ["r²SCAN single point with band energies, 2 runs (7 atoms, 7×7×7 k-mesh): 17 s (bands at 60 k-points) and 25 s (bands at 138 k-points) on 4 vCPUs (AMD EPYC).", "r²SCAN single point with band energies, 8 runs (7 atoms, 7×7×7 k-mesh): from 7 s (bands at 351 k-points) to 21 s (bands at 1,188 k-points) on 16 vCPUs (AMD EPYC), summing to 1.9 min.", "BoltzTraP2, band interpolation and Boltzmann transport, 5 runs (7 atoms, 5 bands): from 14 s (138 irreducible k-points) to 69 s (2,376 irreducible k-points) on 4 vCPUs (AMD EPYC), summing to 2.3 min.", "Together these used 41 vCPU-minutes."]}}